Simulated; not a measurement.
{"formula": "Tl2TeBr6", "space_group": "P4/mnc", "property": "relaxed structure and ground state", "method": {"name": "PBE0", "program": "dft", "in_general": "The crystal is relaxed with density functional theory in a plane-wave PAW code, using PBE0, a hybrid functional with a quarter of exact exchange, with spin. DFT starts from a learned potential's guess (PET-MAD or PET-OMat) where that lies near the starting structure, and from the starting structure too where the guess goes far. A few collinear magnetic orders are tried wherever a moment survives, and the relaxation keeps the starting symmetry unless such an order lowers it. All this is at 0 K, for perfectly ordered crystals, without zero-point energy, spin–orbit coupling, a Hubbard U or long-range dispersion forces. Here r²SCAN relaxes each crystal first and searches its magnetic orders. PBE0 then relaxes it again on a coarser k-mesh, and its energy is corrected to the usual mesh by the change that r²SCAN shows between the two. In HSE06, where we tested it, that leaves an error of about 2 meV per atom in an insulator, and up to 20 in a metal. Where both functionals give a crystal no moments and a gap of over 0.15 eV, and r²SCAN shows that the coarser mesh displaces its structure, that is corrected in the same way.", "caveats": ["PBE0 is meant for wide gaps. In our tests, those that it put under 5 eV were 0.5 eV too wide on average, though ZnO's and AgCl's were a little too narrow.", "Spin–orbit coupling, which is left out, may narrow this gap. In our tests on 202 insulators with thallium, pooled over methods from PBE and r²SCAN to hybrids and G₀W₀, it took 0.15 eV off the gap in the median, and up to 1.0."]}, "structure": {"cell": {"a": 7.541, "c": 11.187}, "sites": [["Tl", "4d", 0, 0.5, 0.25], ["Te", "2a", 0, 0, 0], ["Br", "4e", 0, 0, 0.242], ["Br", "8h", 0.1944, 0.3009, 0]], "relaxed_in": "PBE0", "starting_structure": "a measured one from the Crystallography Open Database", "before_relaxation": {"space_group": "P4/mnc", "cell": {"a": 7.468, "c": 10.682}, "sites": [["Tl", "4d", 0, 0.5, 0.25], ["Te", "2a", 0, 0, 0], ["Br", "4e", 0, 0, 0.255], ["Br", "8h", 0.2292, 0.2883, 0]]}}, "values": {"volume_Å3_per_atom": 35.34, "density_g_per_cm3": 5.3, "formation_energy_eV_per_atom": -0.66, "band_gap_eV": 3.48, "least_direct_gap_eV": 3.7, "magnetic_order": "none"}, "measured": ["Measured at an unlisted temperature: a = 7.468 Å and c = 10.682 Å (Journal of Alloys and Compounds 367, 115, 2004; COD 1533512). The relaxed volume is 6.8% larger. In the measured cell, the relaxed fractional coordinates put every atom within 0.28 Å of its measured place."], "notes_on_the_results": {"notes": ["Relaxed Tl₂TeBr₆: space group P4/mnc, 18 atoms in the primitive cell, 35.34 Å³ per atom, 5.30 g/cm³", "Neighbours: Tl has 8 Br (4 at 3.50 and 4 at 3.77 Å) [distorted TlBr₈ cube; 4 more Br at 4.28 Å]. Te has 6 Br (4 at 2.70 and 2 at 2.71 Å) [TeBr₆ octahedron]. Br1 has 1 Te at 2.71 Å and 4 Tl at 3.77 Å. Br2 has 1 Te at 2.70 Å and 2 Tl at 3.50 Å.", "DFT ends in this structure both from the starting structure and from a learned potential's guess. Those two relaxations were in r²SCAN, from whose result PBE0 went on.", "Formation energy: −0.660 eV per atom, from hcp Tl (space group P6_3/mmc), trigonal Te (space group P3_121) and solid Br₂ (space group Cmce).", "Magnetism: no moments.", "r²SCAN had relaxed the crystal to 33.94 Å³ per atom.", "Band gap (PBE0): 3.48 eV, indirect, from Γ to R. The least direct gap is 3.70 eV, at R. Spin–orbit coupling, which is left out, may narrow this gap. In our tests on 202 insulators with thallium, pooled over methods from PBE and r²SCAN to hybrids and G₀W₀, it took 0.15 eV off the gap in the median, and up to 1.0. On this structure r²SCAN's gap is 2.42 eV, and its least direct gap is 2.61 eV. PBE0 is meant for wide gaps. In our tests, those that it put under 5 eV were 0.5 eV too wide on average, though ZnO's and AgCl's were a little too narrow."]}, "run_times": {"this_calculation": ["r²SCAN single point, 4 runs (18 atoms): from 19 s (8 k-points) to 38 s (64 k-points) on 4 vCPUs (Intel Xeon), summing to 1.8 min.", "r²SCAN relaxation, 2 runs (18 atoms, 18 k-points): 28 s (5 steps) and 34 s (6 steps) on 4 vCPUs (Intel Xeon).", "r²SCAN relaxation (18 atoms, 64 k-points, 2 steps): 12 s on 16 vCPUs (Intel Xeon).", "PBE0 relaxation (18 atoms, 8 k-points, 6 steps): 60 s on 16 vCPUs (Intel Xeon).", "r²SCAN single point with band energies, 2 runs (18 atoms, 18 k-points): 8 s (bands at 29 k-points) and 10 s (bands at 21 k-points) on 16 vCPUs (Intel Xeon).", "r²SCAN single point with band energies, 3 runs (18 atoms, 18 k-points, bands at 10 k-points): 35 to 39 s each on 4 vCPUs (Intel Xeon), summing to 1.8 min.", "PBE0 single point with band energies (18 atoms, 18 k-points, bands at 3 k-points): 49 s on 16 vCPUs (Intel Xeon).", "Together these used 56 vCPU-minutes."]}}